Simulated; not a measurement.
{"series": "on several surfaces: Hf(OtBu)₄ binds at X–H and loses OtBu as tBuOH", "what_changes": "the surface", "about": "These values are gathered from the members' own records, and the series may have further members that aren't given here. A pair of members is compared in the methods that have both. The methods disagree on it if two put it in opposite orders, each by more than any stated margin, and it's otherwise too close to tell if one is within that margin. Signs are counted likewise. A percentage is null where the mean size is within the margin. Agreement between methods doesn't show that they're right.", "quantities": [{"quantity": "the barrier from the lowest earlier minimum on the surface to the saddle, in eV", "methods_and_checks": ["Plane-wave PAW DFT on slabs in the DFT code, with no zero-point terms. A learned potential proposed the structures, r²SCAN+rVV10 converged them, and any other method is a single point on those. This sort of step missed our check against measurements. Against 4 measured apparent activation energies, of silanes with silica's OH and of water with Al–CH₃, with zero-point terms added, r²SCAN+rVV10 was off by 0.27 eV on average (31% of their mean size), and too low in 2. On the same structures the error was 0.26 eV (30%) in HSE06-D3(BJ), 0.28 eV (33%) in rev-vdW-DF2, 0.48 eV (56%) in RPBE. Of 5 differences over 0.3 eV between those cases, r²SCAN+rVV10 had the right sign in 3, and was off by 0.45 eV (55%) on average. One reference was measured in supercritical CO₂, and one is our slope through two measured rates. No barrier of a metal precursor, or on a nitride, was checked. As a rough test of energies, one molecule's ligand exchanges in r²SCAN+rVV10 released this share of a whole cycle's measured heat, which includes the film's condensation: 72% for Al₂O₃. RPBE has no dispersion term, so can put a state that dispersion binds, as it does a large adsorbed molecule, far too high. The methods' agreement is therefore also counted without it."], "members": [{"member": "hydroxylated monoclinic HfO₂(-111), with 2.3 terminal OH and 2.3 bridging OH per nm²", "note": "Its own record lists a doubt.", "r²SCAN+rVV10": 1.03, "HSE06-D3(BJ)": 0.96, "rev-vdW-DF2": 0.78, "RPBE": 0.21, "ωB97M-V": 1.17}, {"member": "hydroxylated α-Al₂O₃(0001), with 15.3 bridging OH per nm²", "note": "Its own record lists a doubt.", "r²SCAN+rVV10": 0.4, "HSE06-D3(BJ)": 0.45, "rev-vdW-DF2": 0.34, "RPBE": 0.53, "ωB97M-V": 0.5}, {"member": "β-Si₃N₄(0001) with 6.0 NH₂ and 6.0 NH per nm²", "r²SCAN+rVV10": 0.84, "HSE06-D3(BJ)": 0.89, "rev-vdW-DF2": 0.99, "RPBE": 2.16, "ωB97M-V": 0.83}], "agreement": {"margin": 0.03, "all methods but RPBE": {"on_each_member's_sign": {"agree": 3, "disagree": 0}, "on_each_pair's_order": {"agree": 2, "disagree": 1}}, "all methods": {"on_each_member's_sign": {"agree": 3, "disagree": 0}, "on_each_pair's_order": {"agree": 1, "disagree": 2}}, "HSE06-D3(BJ) against r²SCAN+rVV10": {"on_each_member's_sign": {"agree": 3, "disagree": 0}, "on_each_pair's_order": {"agree": 3, "disagree": 0}, "mean_difference": 0.01, "mean_absolute_difference_as_percent_of_the_mean_size": 7.5, "mean_absolute_difference_in_changes_between_members_as_percent_of_their_mean_size": 19.0}, "rev-vdW-DF2 against r²SCAN+rVV10": {"on_each_member's_sign": {"agree": 3, "disagree": 0}, "on_each_pair's_order": {"agree": 2, "disagree": 1}, "mean_difference": -0.0533, "mean_absolute_difference_as_percent_of_the_mean_size": 20.3, "mean_absolute_difference_in_changes_between_members_as_percent_of_their_mean_size": 63.5}, "ωB97M-V against r²SCAN+rVV10": {"on_each_member's_sign": {"agree": 3, "disagree": 0}, "on_each_pair's_order": {"agree": 3, "disagree": 0}, "mean_difference": 0.0767, "mean_absolute_difference_as_percent_of_the_mean_size": 11.0, "mean_absolute_difference_in_changes_between_members_as_percent_of_their_mean_size": 23.8}, "RPBE against r²SCAN+rVV10": {"on_each_member's_sign": {"agree": 3, "disagree": 0}, "on_each_pair's_order": {"agree": 1, "disagree": 2}, "mean_difference": 0.21, "mean_absolute_difference_as_percent_of_the_mean_size": 100.0, "mean_absolute_difference_in_changes_between_members_as_percent_of_their_mean_size": 339.7}}}, {"quantity": "the largest rise on the whole way from the reactants to the products, any desorption included, in eV", "methods_and_checks": ["Plane-wave PAW DFT on slabs in the DFT code, with no zero-point terms. A learned potential proposed the structures, r²SCAN+rVV10 converged them, and any other method is a single point on those. This sort of step missed our check against measurements. Against 4 measured apparent activation energies, of silanes with silica's OH and of water with Al–CH₃, with zero-point terms added, r²SCAN+rVV10 was off by 0.27 eV on average (31% of their mean size), and too low in 2. On the same structures the error was 0.26 eV (30%) in HSE06-D3(BJ), 0.28 eV (33%) in rev-vdW-DF2, 0.48 eV (56%) in RPBE. Of 5 differences over 0.3 eV between those cases, r²SCAN+rVV10 had the right sign in 3, and was off by 0.45 eV (55%) on average. One reference was measured in supercritical CO₂, and one is our slope through two measured rates. No barrier of a metal precursor, or on a nitride, was checked. As a rough test of energies, one molecule's ligand exchanges in r²SCAN+rVV10 released this share of a whole cycle's measured heat, which includes the film's condensation: 72% for Al₂O₃. RPBE has no dispersion term, so can put a state that dispersion binds, as it does a large adsorbed molecule, far too high. The methods' agreement is therefore also counted without it."], "members": [{"member": "hydroxylated monoclinic HfO₂(-111), with 2.3 terminal OH and 2.3 bridging OH per nm²", "note": "Its own record lists a doubt.", "r²SCAN+rVV10": 1.32, "HSE06-D3(BJ)": 1.21, "rev-vdW-DF2": 0.89, "RPBE": 1.99, "ωB97M-V": 1.54}, {"member": "hydroxylated α-Al₂O₃(0001), with 15.3 bridging OH per nm²", "note": "Its own record lists a doubt.", "r²SCAN+rVV10": 0.53, "HSE06-D3(BJ)": 0.45, "rev-vdW-DF2": 0.46, "RPBE": 2.53, "ωB97M-V": 0.54}, {"member": "β-Si₃N₄(0001) with 6.0 NH₂ and 6.0 NH per nm²", "r²SCAN+rVV10": 0.87, "HSE06-D3(BJ)": 0.89, "rev-vdW-DF2": 0.99, "RPBE": 3.06, "ωB97M-V": 0.88}], "agreement": {"margin": 0.03, "all methods but RPBE": {"on_each_member's_sign": {"agree": 3, "disagree": 0}, "on_each_pair's_order": {"agree": 2, "disagree": 1}}, "all methods": {"on_each_member's_sign": {"agree": 3, "disagree": 0}, "on_each_pair's_order": {"agree": 1, "disagree": 2}}, "HSE06-D3(BJ) against r²SCAN+rVV10": {"on_each_member's_sign": {"agree": 3, "disagree": 0}, "on_each_pair's_order": {"agree": 3, "disagree": 0}, "mean_difference": -0.0567, "mean_absolute_difference_as_percent_of_the_mean_size": 7.7, "mean_absolute_difference_in_changes_between_members_as_percent_of_their_mean_size": 16.5}, "rev-vdW-DF2 against r²SCAN+rVV10": {"on_each_member's_sign": {"agree": 3, "disagree": 0}, "on_each_pair's_order": {"agree": 2, "disagree": 1}, "mean_difference": -0.127, "mean_absolute_difference_as_percent_of_the_mean_size": 22.8, "mean_absolute_difference_in_changes_between_members_as_percent_of_their_mean_size": 69.6}, "ωB97M-V against r²SCAN+rVV10": {"on_each_member's_sign": {"agree": 3, "disagree": 0}, "on_each_pair's_order": {"agree": 3, "disagree": 0}, "mean_difference": 0.08, "mean_absolute_difference_as_percent_of_the_mean_size": 8.8, "mean_absolute_difference_in_changes_between_members_as_percent_of_their_mean_size": 26.6}, "RPBE against r²SCAN+rVV10": {"on_each_member's_sign": {"agree": 3, "disagree": 0}, "on_each_pair's_order": {"agree": 1, "disagree": 2}, "mean_difference": 1.62, "mean_absolute_difference_as_percent_of_the_mean_size": 178.7, "mean_absolute_difference_in_changes_between_members_as_percent_of_their_mean_size": 192.4}}}, {"quantity": "the saddle's energy from the gas, in eV", "methods_and_checks": ["Plane-wave PAW DFT on slabs in the DFT code, with no zero-point terms. A learned potential proposed the structures, r²SCAN+rVV10 converged them, and any other method is a single point on those. This sort of step missed our check against measurements. Against 4 measured apparent activation energies, of silanes with silica's OH and of water with Al–CH₃, with zero-point terms added, r²SCAN+rVV10 was off by 0.27 eV on average (31% of their mean size), and too low in 2. On the same structures the error was 0.26 eV (30%) in HSE06-D3(BJ), 0.28 eV (33%) in rev-vdW-DF2, 0.48 eV (56%) in RPBE. Of 5 differences over 0.3 eV between those cases, r²SCAN+rVV10 had the right sign in 3, and was off by 0.45 eV (55%) on average. One reference was measured in supercritical CO₂, and one is our slope through two measured rates. No barrier of a metal precursor, or on a nitride, was checked. As a rough test of energies, one molecule's ligand exchanges in r²SCAN+rVV10 released this share of a whole cycle's measured heat, which includes the film's condensation: 72% for Al₂O₃. RPBE has no dispersion term, so can put a state that dispersion binds, as it does a large adsorbed molecule, far too high. The methods' agreement is therefore also counted without it."], "members": [{"member": "hydroxylated monoclinic HfO₂(-111), with 2.3 terminal OH and 2.3 bridging OH per nm²", "note": "Its own record lists a doubt.", "r²SCAN+rVV10": -2.42, "HSE06-D3(BJ)": -2.48, "rev-vdW-DF2": -1.74, "RPBE": 1.99, "ωB97M-V": -2.59}, {"member": "hydroxylated α-Al₂O₃(0001), with 15.3 bridging OH per nm²", "note": "Its own record lists a doubt.", "r²SCAN+rVV10": -1.39, "HSE06-D3(BJ)": -1.47, "rev-vdW-DF2": -1.11, "RPBE": 2.53, "ωB97M-V": -1.53}, {"member": "β-Si₃N₄(0001) with 6.0 NH₂ and 6.0 NH per nm²", "r²SCAN+rVV10": -0.12, "HSE06-D3(BJ)": -0.11, "rev-vdW-DF2": 0.22, "RPBE": 3.06, "ωB97M-V": -0.22}], "agreement": {"margin": 0.03, "all methods but RPBE": {"on_each_member's_sign": {"agree": 2, "disagree": 1}, "on_each_pair's_order": {"agree": 3, "disagree": 0}}, "all methods": {"on_each_member's_sign": {"agree": 0, "disagree": 3}, "on_each_pair's_order": {"agree": 3, "disagree": 0}}, "HSE06-D3(BJ) against r²SCAN+rVV10": {"on_each_member's_sign": {"agree": 3, "disagree": 0}, "on_each_pair's_order": {"agree": 3, "disagree": 0}, "mean_difference": -0.0433, "mean_absolute_difference_as_percent_of_the_mean_size": 3.8, "mean_absolute_difference_in_changes_between_members_as_percent_of_their_mean_size": 3.9}, "rev-vdW-DF2 against r²SCAN+rVV10": {"on_each_member's_sign": {"agree": 2, "disagree": 1}, "on_each_pair's_order": {"agree": 3, "disagree": 0}, "mean_difference": 0.433, "mean_absolute_difference_as_percent_of_the_mean_size": 33.1, "mean_absolute_difference_in_changes_between_members_as_percent_of_their_mean_size": 17.4}, "ωB97M-V against r²SCAN+rVV10": {"on_each_member's_sign": {"agree": 3, "disagree": 0}, "on_each_pair's_order": {"agree": 3, "disagree": 0}, "mean_difference": -0.137, "mean_absolute_difference_as_percent_of_the_mean_size": 10.4, "mean_absolute_difference_in_changes_between_members_as_percent_of_their_mean_size": 3.0}, "RPBE against r²SCAN+rVV10": {"on_each_member's_sign": {"agree": 0, "disagree": 3}, "on_each_pair's_order": {"agree": 3, "disagree": 0}, "mean_difference": 3.84, "mean_absolute_difference_as_percent_of_the_mean_size": 292.9, "mean_absolute_difference_in_changes_between_members_as_percent_of_their_mean_size": 53.5}}}, {"quantity": "the adsorption energy, in eV", "methods_and_checks": ["Plane-wave PAW DFT on slabs in the DFT code, with no zero-point terms. A learned potential proposed the structures, r²SCAN+rVV10 converged them, and any other method is a single point on those. This sort of step missed our check against measurements. Against 4 measured apparent activation energies, of silanes with silica's OH and of water with Al–CH₃, with zero-point terms added, r²SCAN+rVV10 was off by 0.27 eV on average (31% of their mean size), and too low in 2. On the same structures the error was 0.26 eV (30%) in HSE06-D3(BJ), 0.28 eV (33%) in rev-vdW-DF2, 0.48 eV (56%) in RPBE. Of 5 differences over 0.3 eV between those cases, r²SCAN+rVV10 had the right sign in 3, and was off by 0.45 eV (55%) on average. One reference was measured in supercritical CO₂, and one is our slope through two measured rates. No barrier of a metal precursor, or on a nitride, was checked. As a rough test of energies, one molecule's ligand exchanges in r²SCAN+rVV10 released this share of a whole cycle's measured heat, which includes the film's condensation: 72% for Al₂O₃. RPBE has no dispersion term, so can put a state that dispersion binds, as it does a large adsorbed molecule, far too high. The methods' agreement is therefore also counted without it."], "members": [{"member": "hydroxylated monoclinic HfO₂(-111), with 2.3 terminal OH and 2.3 bridging OH per nm²", "note": "Its own record lists a doubt.", "r²SCAN+rVV10": -3.45, "HSE06-D3(BJ)": -3.44, "rev-vdW-DF2": -2.52, "RPBE": 1.78, "ωB97M-V": -3.76}, {"member": "hydroxylated α-Al₂O₃(0001), with 15.3 bridging OH per nm²", "note": "Its own record lists a doubt.", "r²SCAN+rVV10": -1.79, "HSE06-D3(BJ)": -1.92, "rev-vdW-DF2": -1.45, "RPBE": 2.0, "ωB97M-V": -2.02}, {"member": "β-Si₃N₄(0001) with 6.0 NH₂ and 6.0 NH per nm²", "r²SCAN+rVV10": -0.96, "HSE06-D3(BJ)": -1.0, "rev-vdW-DF2": -0.77, "RPBE": 0.91, "ωB97M-V": -1.05}], "agreement": {"margin": 0.03, "all methods but RPBE": {"on_each_member's_sign": {"agree": 3, "disagree": 0}, "on_each_pair's_order": {"agree": 3, "disagree": 0}}, "all methods": {"on_each_member's_sign": {"agree": 0, "disagree": 3}, "on_each_pair's_order": {"agree": 1, "disagree": 2}}, "HSE06-D3(BJ) against r²SCAN+rVV10": {"on_each_member's_sign": {"agree": 3, "disagree": 0}, "on_each_pair's_order": {"agree": 3, "disagree": 0}, "mean_difference": -0.0533, "mean_absolute_difference_as_percent_of_the_mean_size": 2.9, "mean_absolute_difference_in_changes_between_members_as_percent_of_their_mean_size": 5.6}, "rev-vdW-DF2 against r²SCAN+rVV10": {"on_each_member's_sign": {"agree": 3, "disagree": 0}, "on_each_pair's_order": {"agree": 3, "disagree": 0}, "mean_difference": 0.487, "mean_absolute_difference_as_percent_of_the_mean_size": 23.5, "mean_absolute_difference_in_changes_between_members_as_percent_of_their_mean_size": 29.7}, "ωB97M-V against r²SCAN+rVV10": {"on_each_member's_sign": {"agree": 3, "disagree": 0}, "on_each_pair's_order": {"agree": 3, "disagree": 0}, "mean_difference": -0.21, "mean_absolute_difference_as_percent_of_the_mean_size": 10.2, "mean_absolute_difference_in_changes_between_members_as_percent_of_their_mean_size": 8.8}, "RPBE against r²SCAN+rVV10": {"on_each_member's_sign": {"agree": 0, "disagree": 3}, "on_each_pair's_order": {"agree": 1, "disagree": 2}, "mean_difference": 3.63, "mean_absolute_difference_as_percent_of_the_mean_size": 175.6, "mean_absolute_difference_in_changes_between_members_as_percent_of_their_mean_size": 134.9}}}, {"quantity": "the reaction energy, in eV", "methods_and_checks": ["Plane-wave PAW DFT on slabs in the DFT code, with no zero-point terms. A learned potential proposed the structures, r²SCAN+rVV10 converged them, and any other method is a single point on those. This sort of step missed our check against measurements. Against 4 measured apparent activation energies, of silanes with silica's OH and of water with Al–CH₃, with zero-point terms added, r²SCAN+rVV10 was off by 0.27 eV on average (31% of their mean size), and too low in 2. On the same structures the error was 0.26 eV (30%) in HSE06-D3(BJ), 0.28 eV (33%) in rev-vdW-DF2, 0.48 eV (56%) in RPBE. Of 5 differences over 0.3 eV between those cases, r²SCAN+rVV10 had the right sign in 3, and was off by 0.45 eV (55%) on average. One reference was measured in supercritical CO₂, and one is our slope through two measured rates. No barrier of a metal precursor, or on a nitride, was checked. As a rough test of energies, one molecule's ligand exchanges in r²SCAN+rVV10 released this share of a whole cycle's measured heat, which includes the film's condensation: 72% for Al₂O₃. RPBE has no dispersion term, so can put a state that dispersion binds, as it does a large adsorbed molecule, far too high. The methods' agreement is therefore also counted without it."], "members": [{"member": "hydroxylated monoclinic HfO₂(-111), with 2.3 terminal OH and 2.3 bridging OH per nm²", "note": "Its own record lists a doubt.", "r²SCAN+rVV10": -2.49, "HSE06-D3(BJ)": -2.56, "rev-vdW-DF2": -1.85, "RPBE": 0.71, "ωB97M-V": -2.67}, {"member": "hydroxylated α-Al₂O₃(0001), with 15.3 bridging OH per nm²", "note": "Its own record lists a doubt.", "r²SCAN+rVV10": -1.93, "HSE06-D3(BJ)": -2.13, "rev-vdW-DF2": -1.62, "RPBE": 0.52, "ωB97M-V": -2.13}, {"member": "β-Si₃N₄(0001) with 6.0 NH₂ and 6.0 NH per nm²", "note": "In RPBE another of its products lies lower.", "r²SCAN+rVV10": -0.16, "HSE06-D3(BJ)": -0.25, "rev-vdW-DF2": 0.05, "RPBE": 1.51, "ωB97M-V": -0.29}], "agreement": {"margin": 0.03, "all methods but RPBE": {"on_each_member's_sign": {"agree": 2, "disagree": 1}, "on_each_pair's_order": {"agree": 3, "disagree": 0}}, "all methods": {"on_each_member's_sign": {"agree": 0, "disagree": 3}, "on_each_pair's_order": {"agree": 2, "disagree": 1}}, "HSE06-D3(BJ) against r²SCAN+rVV10": {"on_each_member's_sign": {"agree": 3, "disagree": 0}, "on_each_pair's_order": {"agree": 3, "disagree": 0}, "mean_difference": -0.12, "mean_absolute_difference_as_percent_of_the_mean_size": 7.9, "mean_absolute_difference_in_changes_between_members_as_percent_of_their_mean_size": 5.6}, "rev-vdW-DF2 against r²SCAN+rVV10": {"on_each_member's_sign": {"agree": 2, "disagree": 1}, "on_each_pair's_order": {"agree": 3, "disagree": 0}, "mean_difference": 0.387, "mean_absolute_difference_as_percent_of_the_mean_size": 25.3, "mean_absolute_difference_in_changes_between_members_as_percent_of_their_mean_size": 18.5}, "ωB97M-V against r²SCAN+rVV10": {"on_each_member's_sign": {"agree": 3, "disagree": 0}, "on_each_pair's_order": {"agree": 3, "disagree": 0}, "mean_difference": -0.17, "mean_absolute_difference_as_percent_of_the_mean_size": 11.1, "mean_absolute_difference_in_changes_between_members_as_percent_of_their_mean_size": 3.0}, "RPBE against r²SCAN+rVV10": {"on_each_member's_sign": {"agree": 0, "disagree": 3}, "on_each_pair's_order": {"agree": 2, "disagree": 1}, "mean_difference": 2.44, "mean_absolute_difference_as_percent_of_the_mean_size": 159.8, "mean_absolute_difference_in_changes_between_members_as_percent_of_their_mean_size": 65.7}}}]}